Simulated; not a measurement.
{"formula": "Na5YbTaP4", "space_group": "Cc", "property": "relaxed structure and formation energy", "method": {"name": "r²SCAN", "program": "dft", "known_error": "On compounds other than oxides and halides in our tests, it missed measured formation enthalpies by 0.06 eV per atom and volumes by 1.6% on average. Its competing phases and elements may have used any of our builds. Put on one zero, their energies agreed within 0.13 meV per atom in nine of ten, but about one magnetic run in fifty ended in another state."}, "notes": ["A learned potential took the relaxation's first steps, and DFT finished it. No distortion of lower symmetry was looked for, except any that an order of spins or orbitals brings, so the crystal may be unstable against one.", "The hull is built from a list of measured and predicted phases of these elements, in the same method. Most of those were relaxed by a learned potential and then loosely by DFT, which in a few left the potential's cell as it was.", "In our tests the cohesive energies of 22 transition metals missed by 0.4 eV per atom on average, and a compound carries its elements' errors in proportion.", "A label such as Na1 counts that element's sites, in the structure's order.", "Our list of phases has no other structure of this formula, so none was compared.", "r²SCAN binds trivalent Yb too weakly, by about 0.6 eV for each Yb atom beyond its usual error, and divalent YbCl₂ by 0.4, in our tests against measurement.", "With spin–orbit coupling a gap in r²SCAN is usually too narrow, so it needn't be nearer the real one than the gap without."], "caution": "Some of these results are doubtful; see the notes after them.", "values": {"formation_energy_eV_per_atom": -0.79, "energy_above_hull_meV_per_atom": 5, "cohesive_energy_eV_per_atom": 3.42, "band_gap_eV": 0.25, "gap_is_direct": false, "least_direct_gap_eV": 0.28, "density_g_per_cm3": 3.77, "volume_Å3_per_atom": 23.72, "magnetic_order": "none", "formation_energy_with_spin_orbit_eV_per_atom": -0.786, "band_gap_with_spin_orbit_eV": 0.0, "states_at_fermi_level_with_spin_orbit_per_eV_per_atom": null, "dimensions_of_bonding": 3, "is_polar": true, "nearest_neighbours_Å": {"Ta–P": 2.37, "Na–P": 2.81, "Yb–P": 2.84}, "neighbours": {"Na1": "5 P at 2.94 to 3.35 Å, 3 Na (1 at 3.30, 1 at 3.34 and 1 at 3.39 Å) and 1 Ta at 3.30 Å [1 more P at 3.68 Å]", "Na2": "4 P at 2.81 to 3.02 Å, 2 Na at 3.24 and 3.60 Å and 2 Yb at 3.45 and 3.59 Å", "Na3": "4 P at 2.87 to 3.13 Å, 3 Na (1 at 3.30, 1 at 3.39 and 1 at 3.48 Å) and 1 Yb at 3.47 Å", "Na4": "4 P (1 at 2.89, 2 at 2.93 and 1 at 3.03 Å) [NaP₄, with angles of 82 to 134°]", "Na5": "6 P at 2.90 to 3.35 Å, 2 Na at 3.24 and 3.29 Å and 1 Ta at 3.26 Å [NaP₆ octahedron, uneven bonds, angles 71 to 105°]", "Yb": "5 P at 2.84 to 3.11 Å, 2 Ta at 3.21 and 3.49 Å and 8 Na at 3.45 to 3.80 Å [1 more P at 3.64 Å]", "Ta": "4 P at 2.37 to 2.40 Å, 2 Yb at 3.21 and 3.49 Å and 7 Na at 3.26 to 3.67 Å [TaP₄ tetrahedron]", "P1": "1 Ta at 2.40 Å, 5 Na (4 at 2.90 to 2.95 and 1 at 3.34 Å) and 2 Yb at 2.94 and 3.11 Å", "P2, P3 and P4": "1 Ta at 2.37 to 2.39 Å, 1 Yb at 2.84 to 2.99 Å and 6 Na at 2.81 to 3.35 Å"}, "lowest_mixture_of_other_formulas": [{"formula": "Na7TaP4", "space_group": "P2_1/c", "share_of_atoms": 0.779, "formation_energy_eV_per_atom": -0.63, "structure_is_from": "OQMD"}, {"formula": "Yb4P3", "space_group": "I-43d", "share_of_atoms": 0.091, "formation_energy_eV_per_atom": -1.527, "structure_is_by_analogy": true}, {"formula": "YbP", "space_group": "Fm-3m", "share_of_atoms": 0.078, "formation_energy_eV_per_atom": -1.438, "structure_is_from": "the Materials Project"}, {"formula": "TaP", "space_group": "I4_1md", "share_of_atoms": 0.052, "formation_energy_eV_per_atom": -1.028, "structure_is_from": "the Materials Project"}], "energy_above_that_mixture_meV_per_atom": 5}, "structure": {"cell": {"a": 9.169, "b": 15.988, "c": 7.126, "beta": 92.57}, "sites": [["Na", "4a", 0, 0.0342, 0], ["Na", "4a", 0.0096, 0.3595, 0.333], ["Na", "4a", 0.2261, 0.4306, 0.7947], ["Na", "4a", 0.2889, 0.0698, 0.3529], ["Na", "4a", 0.3009, 0.2651, 0.4971], ["Yb", "4a", 0.2063, 0.2362, 0.0071], ["Ta", "4a", 0.0056, 0.1664, 0.6092], ["P", "4a", -0.0013, 0.3071, 0.724], ["P", "4a", 0.0147, 0.1727, 0.2752], ["P", "4a", 0.2162, 0.0995, 0.7442], ["P", "4a", 0.2841, 0.3999, 0.19]], "relaxed_in": "r²SCAN", "before_relaxation": {"source": "a guess, made by putting other elements into another crystal's structure, and relaxing or resizing it with learned potentials", "space_group": "Cc", "cell": {"a": 9.171, "b": 15.932, "c": 7.153, "beta": 91.58}, "sites": [["Na", "4a", 0, 0.0363, 0], ["Na", "4a", 0.0107, 0.3615, 0.335], ["Na", "4a", 0.228, 0.4335, 0.7941], ["Na", "4a", 0.2878, 0.0692, 0.3542], ["Na", "4a", 0.3053, 0.266, 0.4967], ["Yb", "4a", 0.2078, 0.2376, 0.0023], ["Ta", "4a", 0.0088, 0.1679, 0.6096], ["P", "4a", 0.0017, 0.3087, 0.7232], ["P", "4a", 0.0194, 0.1748, 0.2771], ["P", "4a", 0.2164, 0.1004, 0.7425], ["P", "4a", 0.288, 0.3993, 0.1875]]}}, "notes_on_the_results": {"notes": ["The values with spin–orbit coupling rest on a further run, with no atom moved. All the others leave it out. The states vary steeply with energy near the Fermi level, so their average can be far from the density at that level itself.", "With a gap as narrow as this crystal's, r²SCAN can put the wrong valley lowest, as it does in Ge.", "Through its 4 to 6 P, each Na shares faces with 0 to 2 Na, 0 to 1 Yb and 0 to 1 Ta, edges with 1 to 7 Na, 1 to 2 Yb and 1 to 2 Ta, and corners with 11 to 16 Na (Na–P–Na 85 to 150°), 1 to 3 Yb and 1 to 2 Ta. Through its 5 P, Yb shares a face with 1 Na, edges with 7 Na and 2 Ta, and corners with 11 Na, 2 Yb (Yb–P–Yb 141°) and 1 Ta. Through its 4 P, Ta shares a face with 1 Na, edges with 6 Na and 2 Yb, and corners with 8 Na and 1 Yb.", "The formation energy is relative to bcc Na, fcc Yb, bcc Ta and black P (measured enthalpies usually start from red P or else from white P, which lies higher).", "The relaxed crystal is itself among the listed phases, one built by analogy with a form of Na₅SrTaP₄.", "No moments survive from a start with parallel spins.", "The band gap is indirect, from the zone-boundary point k = (0, 0, 0.5) to Γ. The least direct gap lies at Γ. r²SCAN puts ytterbium's filled 4f states too high, so the real gap may be much wider than r²SCAN's. Here k is in the reciprocal axes of the conventional cell.", "With spin–orbit coupling any gap is at most 0.04 eV."]}, "run_times": {"relaxation_and_ground_state": ["The learned potential PET-MAD, first guess at the structure, which DFT may not use (22 atoms): 11 s on 4 vCPUs (Intel Xeon).", "r²SCAN single point, 4 runs (22 atoms): from 13 s (24 k-points, spin-polarised, light settings) to 23 s (80 k-points) on 16 vCPUs (Intel Xeon), summing to 75 s.", "r²SCAN single point, 2 runs (22 atoms, 24 k-points): 28 s (light settings) and 36 s on 4 vCPUs (Intel Xeon).", "r²SCAN relaxation (22 atoms, 32 k-points, 6 steps): 18 s on 16 vCPUs (Intel Xeon).", "r²SCAN single point with band energies, 2 runs (22 atoms, 48 k-points): 15 s (bands at 10 k-points) and 37 s (bands at 93 k-points) on 16 vCPUs (Intel Xeon).", "r²SCAN+SOC single point with band energies (22 atoms, 24 k-points, bands at 13 k-points): 44 s on 16 vCPUs (Intel Xeon).", "r²SCAN+SOC single point with density of states (22 atoms, 45 k-points, 360-point k-mesh for the density of states): 16 min on 16 vCPUs (Intel Xeon).", "Together these used 5.2 vCPU-hours."]}}